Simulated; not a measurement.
{"formula": "Cs3ScU2Te6", "space_group": "C2/m", "property": "refractive index and optical absorption", "method": {"name": "r²SCAN+rVV10 by independent particles, moved to HSE06's gap, without excitons, local fields, phonons or spin–orbit coupling", "program": "dft", "known_error": "In our test on PbTe, whose gap spin–orbit coupling nearly closes, this method falsely made it a solar cell of 28% efficiency."}, "notes": ["Spin–orbit coupling, which is left out, splits a partly filled f shell, and may change the gap and this spectrum markedly.", "The onsets share the error of HSE06's gap. We have no test on such magnets, and in our tests on four magnetic dioxides of actinides HSE06 missed the measured gap by 0.3 eV on average.", "Coordinates of k are in the reciprocal axes of the conventional cell.", "The remaining notes are on the crystal's structure and ground state.", "A partly filled 5f shell has several states in r²SCAN, and a calculation can end in one that is up to 0.1 eV per atom above the lowest, with another gap and another ranking of the magnetic orders.", "The ground state's moments on uranium are the spins alone, without the orbital moments that spin–orbit coupling brings. The real moments on uranium, and their order, may be quite different, or they may vanish.", "With spin–orbit coupling a gap in r²SCAN+rVV10 is usually too narrow, unless the bands are inverted, so it needn't be nearer the real one than the gap without.", "r²SCAN+rVV10 can choose the wrong magnetic order, or give one to a crystal that really has none."], "caution": "Some of these results are doubtful; see the notes after them.", "structure": {"cell": {"a": 7.856, "b": 13.6, "c": 9.23, "beta": 106.5}, "sites": [["Cs", "2a", 0, 0, 0], ["Cs", "4g", 0, 0.3269, 0], ["Sc", "2d", 0, 0.5, 0.5], ["U", "4h", 0, 0.1659, 0.5], ["Te", "4i", 0.2494, 0, 0.6937], ["Te", "8j", 0.221, 0.3423, 0.6903]], "relaxed_in": "r²SCAN+rVV10", "starting_structure": "a calculated one from the Alexandria database"}, "values": {"refractive_index_at_long_wavelengths": 2.62, "electronic_permittivity": 6.86, "refractive_index_at_589_nm": 2.32, "refractive_index_at_589_nm_by_polarisation": {"along b": 2.26, "along a": 2.27, "perpendicular to the ab plane": 2.42}, "birefringence_at_long_wavelengths": 0.334, "birefringence_at_589_nm": 0.167, "abbe_number": null, "onset_of_direct_absorption_at_1_per_μm_eV": 1.19, "onset_above_band_gap_eV": 0.04, "onset_of_direct_absorption_at_10_per_μm_eV": 1.29, "direct_absorption_at_589_nm_per_μm": 2.5, "efficiency_of_an_ideal_solar_cell_0.5_μm_thick_by_direct_absorption_percent": 31.3}, "ground_state": {"method": "r²SCAN+rVV10", "program": "dft", "energy_above_hull_meV_per_atom": null, "magnetic_order": "ferromagnetic", "kind_of_order_is_decided_in_this_method": false}, "notes_on_the_results": {"notes": ["Spin–orbit coupling takes much of r²SCAN+rVV10's gap, so this spectrum, which lacks it, may be far from the real one.", "Every transition is moved up by 0.94 eV, which makes the least direct gap 1.19 eV, as in HSE06. The band gap in HSE06 is 1.16 eV, and without phonons nothing is absorbed between the two.", "The transition across r²SCAN+rVV10's least direct gap, at the zone-boundary point k = (0, 1, 0), is weak: its Kane energy 2|p|²/m is 0.20 eV, as a mean over polarisations. The first transition at that point whose mean Kane energy is 1 eV or more lies 1.98 eV higher.", "The polarisations' onsets lie close together: their spread, from where one reaches 1 per μm to where all do, is 0.03 eV.", "Up to 8 eV, the mean ε₂, smoothed by 0.1 eV, has peaks of 4.5 at 1.4 eV, 7.9 at 3.6 eV, 6.1 at 4.6 eV and 7.9 at 7.2 eV.", "Light of 589 nm lies above the direct gap, so the index there is the real part of a complex one, which we haven't tested and which can change fast with the wavelength. The mean index rises by 0.2737 from 656 to 486 nm, for an Abbe number of 4.9, which doesn't count, since the crystal absorbs at or near those wavelengths.", "Sunlight (AM1.5G) offers 42.2 mA/cm² above the band gap of 1.16 eV, of which a film 500 nm thick on a mirror, with no reflection at its front, absorbs 39.5. With only the radiative loss of a perfect absorber with that gap, a film's efficiency would be 31.3%. That is as uncertain as the absorption near the edge.", "The shift exceeds the gap that it corrects, so the strength of the absorption near the edge is uncertain. Where that absorption is strong, the index is uncertain too, even at long wavelengths. In a magnet one shift for all transitions is crude, and those within an ion's own shell, which colour many such crystals, are missing. With uranium, spin–orbit coupling could lower the edge by anything from almost nothing to about 1.2 eV, and no value from this spectrum is corrected for that. If p, d or f levels of uranium and Te form a band edge, spin–orbit coupling mixes them, which can brighten a weak or forbidden transition, though not one that parity forbids. r²SCAN+rVV10 misplaces the f levels of uranium, so the transitions from or to them are unreliable.", "The remaining notes are on the crystal's structure and ground state.", "The magnetic order is undecided, since the states that were compared may fill their orbitals differently.", "In r²SCAN+rVV10, a gap as narrow as this crystal's is often half the real one, or less.", "A run with spin–orbit coupling can settle in several states, so it was started both afresh and from the saved density of a run without the coupling. The start from the density gives the values with the coupling, since it ended 13 meV per uranium atom below the fresh start, which had no gap, or one under 0.05 eV. These starts can't rule out a still lower state. Each run that read the density was on the DFT code, and its time includes a repeat of the run that saved it."]}, "run_times": {"this_property": ["HSE06 single point with band energies, 2 runs (12 atoms, 18 k-points, bands at 7 k-points, spin-polarised): 25 to 49 min each on 16 vCPUs (Intel Xeon).", "PBEsol+U single point, 2 runs (12 atoms, 8 k-points, spin-polarised): 21 to 43 s each on 4 vCPUs (Intel Xeon).", "PBEsol+U search for the lowest filling of the orbitals (12 atoms, 8 k-points, spin-polarised, light settings): 4.9 min on 4 vCPUs (Intel Xeon).", "r²SCAN+rVV10 single point with independent-particle optics, 2 runs (12 atoms, 100 k-points, spin-polarised): 8.4 min (1 k-point for the optics, 46 empty bands) and 48 min (109 empty bands, k·p interpolation between the k-points) on 16 vCPUs.", "Together these used 35 vCPU-hours."]}}